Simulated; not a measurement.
{"formula": "MnRuPdSn", "space_group": "I-4m2", "property": "altermagnetism and spin splitting", "method": {"name": "r²SCAN", "program": "dft", "known_error": "Its classing of a given order agreed with a second analysis for all 137 antiferromagnets in our tests, so it is as sure as the calculated order and structure."}, "notes": ["The values leave out spin–orbit coupling.", "The remaining notes are on the crystal's structure and ground state.", "r²SCAN can give a metal moments that are too large, or that the real one lacks, and can choose the wrong order."], "caution": "The crystal's structure or ground state is in some doubt; see the notes after the results.", "structure": {"cell": {"a": 4.27, "c": 6.827}, "sites": [["Mn", "2a", 0, 0, 0], ["Ru", "2c", 0, 0.5, 0.25], ["Pd", "2d", 0, 0.5, 0.75], ["Sn", "2b", 0, 0, 0.5]], "relaxed_in": "r²SCAN", "starting_structure": "a calculated one from the Alexandria database"}, "values": {"is_altermagnet": false, "largest_spin_moment_within_a_sphere_μB": 3.99}, "ground_state": {"method": "r²SCAN", "program": "dft", "energy_above_hull_meV_per_atom": 31, "magnetic_order": "antiferromagnetic"}, "notes_on_the_results": {"notes": ["In the calculated order, spins are parallel out to 4.27 Å, and opposed in all of the Mn–Mn pairs at 4.56 Å and in none at 6.04 Å. The real crystal's pattern can be another.", "It isn't an altermagnet, since a translation takes one spin's atoms to the other's, which makes the two spins' bands the same at every k-point. None of the orders that were searched is one.", "The remaining notes are on the crystal's structure and ground state.", "The crystal's relaxation began in space group F-43m with 4 atoms in the primitive cell, and didn't keep that symmetry.", "Against the structure on which the magnetic orders were first compared, the lowest one's relaxation strains the crystal by up to 8.0%."]}}